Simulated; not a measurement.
{"formula": "Ba2BiZnO5", "space_group": "Cmc2_1", "property": "Bader charges", "method": {"name": "r²SCAN, with Bader's analysis of the density", "program": "our DFT code", "known_error": "In our tests on over 100 crystals, our DFT code's and VASP's mean charges of an element differed by 0.01 e in the median, and by about 0.3 e at most, in perchlorates, where our DFT code's match a calculation with all the electrons."}, "notes": ["Sites are numbered by element in the order of the structure's list, and are given only where an element's atoms differ by 0.05 e or more.", "A Bader charge is not an oxidation state: in a salt it's usually smaller, and in an alloy it also counts how the atoms share the space.", "Our own script averages the atoms' charges, and gives any maximum of the density on a bond between two like atoms of a non-metal or metalloid to those atoms.", "Electrons between the atoms, as in an electride, count as an atom's unless the density has a maximum there.", "The values leave out spin–orbit coupling."], "caution": "The crystal's structure or ground state is in some doubt; see the notes after the results.", "values": {"mean_charges_e": {"Ba": 1.56, "Bi": 2.08, "Zn": 1.23, "O": -1.28}, "charges_of_unlike_sites_e": {"O1": -1.25, "O2": -1.24, "O3": -1.24, "O4": -1.3, "O5": -1.38}, "mean_basin_volumes_Å3": {"Ba": 23.3, "Bi": 15.9, "Zn": 11.1, "O": 15.2}}, "structure": {"cell": {"a": 3.572, "b": 15.102, "c": 11.089}, "sites": [["Ba", "4a", 0, 0.1012, 0], ["Ba", "4a", 0, 0.1277, 0.3695], ["Bi", "4a", 0, 0.209, 0.6633], ["Zn", "4a", 0, 0.4546, 0.2371], ["O", "4a", 0, 0.0528, 0.6589], ["O", "4a", 0, 0.2865, 0.0349], ["O", "4a", 0, 0.3138, 0.2896], ["O", "4a", 0, 0.35, 0.6823], ["O", "4a", 0, 0.4976, 0.8962]], "relaxed_in": "r²SCAN", "starting_structure": "a calculated one from the Alexandria database"}, "ground_state": {"method": "r²SCAN", "program": "our DFT code", "energy_above_hull_meV_per_atom": 101, "magnetic_order": "none"}, "notes_on_the_results": {"notes": ["The remaining notes are on the crystal's structure and ground state.", "By the formula's charges, its Bi has a partly filled s shell, so in the real crystal those ions may split into two valences and open a gap. In our tests BaBiO₃, SrBiO₃ and BiO₂ were metals with one Bi site, but had gaps in lower forms with two."]}, "run_times": {"this_property": ["Our DFT code, r²SCAN single point with Bader charges (18 atoms, 432 k-points): 31 s on 16 vCPUs (AMD EPYC)."]}}